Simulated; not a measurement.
{"formula": "ErInSnCl6", "space_group": "P312", "property": "effective masses", "method": {"name": "r²SCAN+rVV10 without spin–orbit coupling or phonons, as the bare bands' conductivity masses, averaged over each edge's carriers at 300 K", "program": "Our DFT code and BoltzTraP2 26.3.1", "known_error": "We have no test with 4f electrons in the core, and in our tests against HSE06 with spin–orbit coupling, r²SCAN's mean masses were 8% off for the electrons of 12 semiconductors and 13% off for the holes of nine, which were mostly too light."}, "notes": ["A carrier's mass is the harmonic mean over directions.", "The distance to the next band is the least at one k-point, among the states within 0.1 eV of the edge.", "Spin–orbit coupling on its heavy atoms can change the masses markedly.", "Real 4f levels, which are left out, can lie within the gap, and then take the place of a band edge.", "Coordinates of k are in the reciprocal axes of the conventional cell.", "The remaining notes are on the crystal's structure and ground state.", "Er is calculated as trivalent, with its 4f electrons held in the core, so their moment and levels are left out. Its PAW file is pslibrary's, regenerated with an added f projector that was set by agreement with VASP.", "The gap in r²SCAN+rVV10 is usually too narrow, but the 4f levels that are left out, above all Pr's and Tb's, can really lie inside a wide gap, and make the real one narrower still.", "With spin–orbit coupling a gap in r²SCAN+rVV10 is usually too narrow, so it needn't be nearer the real one than the gap without.", "The ground state's values with spin–orbit coupling are our DFT code's without it, plus the changes that VASP finds in r²SCAN, since our DFT code can't add it with our PAW files that hold 4f electrons in the core."], "caution": "Some of these results are doubtful; see the notes after them.", "values": {"electron_mass_mₑ": 1.5, "electron_masses_by_direction_mₑ": {"in the ab plane": 1.5, "along c": 1.5}, "electron_density_of_states_mass_mₑ": 2.7, "effective_density_of_conduction_states_at_300_K_per_cm3": 1.1e+20, "conduction_bottom_at": "Γ", "distance_to_the_next_conduction_band_eV": 0.12, "hole_mass_mₑ": 1.6, "hole_masses_by_direction_mₑ": {"in the ab plane": 1.3, "along c": 3.6}, "hole_density_of_states_mass_mₑ": 1.8, "effective_density_of_valence_states_at_300_K_per_cm3": 6.2e+19, "valence_top_at": "Γ", "distance_to_the_next_valence_band_eV": 0.91}, "structure": {"cell": {"a": 7.16, "c": 6.364}, "sites": [["Er", "1a", 0, 0, 0], ["In", "1d", "1/3", "2/3", 0.5], ["Sn", "1e", "2/3", "1/3", 0], ["Cl", "6l", 0.3104, 0.0248, 0.2359]], "relaxed_in": "r²SCAN+rVV10", "starting_structure": "a calculated one from the Alexandria database"}, "ground_state": {"method": "r²SCAN+rVV10", "program": "our DFT code", "energy_above_hull_meV_per_atom": 56, "magnetic_order_without_4f_moments": "none"}, "notes_on_the_results": {"notes": ["HSE06 puts the conduction bottom near k = (0.33, 0.33, 0.06), so the electrons' masses may differ from these.", "The remaining notes are on the crystal's structure and ground state.", "The ground state's band edges weren't searched for again with spin–orbit coupling, so its gap with that may be too wide."]}, "run_times": {"this_property": ["Our DFT code, r²SCAN+rVV10 single point with band energies (9 atoms, 4×4×4 k-mesh, bands at 37 k-points): 15 s on 4 vCPUs (Intel Xeon).", "Our DFT code, r²SCAN+rVV10 single point with band energies, 4 runs (9 atoms, 4×4×4 k-mesh): from 13 s (bands at 176 k-points) to 29 s (bands at 320 k-points) on 16 vCPUs (Intel Xeon), summing to 76 s.", "BoltzTraP2, band interpolation and Boltzmann transport (9 atoms, 5 bands, 286 irreducible k-points): 6 s on 4 vCPUs (AMD EPYC).", "Together these used 22 vCPU-minutes."]}}